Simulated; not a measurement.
{"formula": "La3MnInS7", "space_group": "P6_3", "property": "Raman spectrum", "method": {"name": "harmonic modes at Γ, from force constants by displacements in r²SCAN, and Born charges and Raman tensors by perturbation theory in PBEsol, with Placzek's formula for a powder's areas at 532 nm and 300 K, off resonance", "program": "The DFT code, with our own scripts for the modes, their symmetries and their areas", "known_error": "In our tests on 11 magnets with a gap, ten of them with a U, half of 62 measured Raman lines were met within 1.2%, and nine in ten within 3.8%."}, "notes": ["Strongest means of largest area. Widths aren't calculated, and a narrow line may stand taller.", "At third order the DFT code takes a magnet only in a GGA without a U, whose gap is usually far too narrow, and the response may then be several times too large. So the lines' areas, the permittivity and any longitudinal frequency are unsettled, and nothing that rests on them counts as a value.", "Only a few kinds of bond are examined in naming a mode's motion, so it may also stretch others.", "Scattering by magnons is left out.", "The remaining notes are on the crystal's structure and ground state.", "r²SCAN can choose the wrong magnetic order, or give one to a crystal that really has none."], "caution": "Some of these results are doubtful; see the notes after them.", "structure": {"cell": {"a": 10.237, "c": 6.33}, "sites": [["La", "6c", 0.1473, 0.375, 0], ["Mn", "2a", 0, 0, 0.3006], ["In", "2b", "1/3", "2/3", 0.4268], ["S", "2b", "1/3", "2/3", 0.8064], ["S", "6c", 0.0846, 0.5711, 0.2591], ["S", "6c", 0.095, 0.2321, 0.5672]], "relaxed_in": "r²SCAN", "starting_structure": "a guess, made by putting other elements into another crystal's structure, and relaxing or resizing it with learned potentials"}, "values": {"lines_allowed_by_symmetry": 34, "strongest_line_cm-1": null, "strongest_line_percent_of_area": null, "strongest_line_efficiency_1e-9_per_cm_per_sr": null, "total_efficiency_1e-9_per_cm_per_sr": null, "lines": [{"frequency_cm-1": 48, "symmetry": "A", "area_percent_of_strongest": null, "kinetic_energy_and_motion": "La 82%, S 15%"}, {"frequency_cm-1": 66, "symmetry": "E2", "area_percent_of_strongest": null, "kinetic_energy_and_motion": "In 50%, La 32%, S 15%"}, {"frequency_cm-1": 69, "symmetry": "E1", "area_percent_of_strongest": null, "kinetic_energy_and_motion": "La 68%, In 22%"}, {"frequency_cm-1": 74, "symmetry": "E2", "area_percent_of_strongest": null, "kinetic_energy_and_motion": "La 74%"}, {"frequency_cm-1": 77, "symmetry": "A", "area_percent_of_strongest": null, "kinetic_energy_and_motion": "Mn 57%, S 26%"}, {"frequency_cm-1": 81, "symmetry": "E1", "area_percent_of_strongest": null, "kinetic_energy_and_motion": "La 57%, In 22%"}, {"frequency_cm-1": 86, "symmetry": "E2", "area_percent_of_strongest": null, "kinetic_energy_and_motion": "La 75%"}, {"frequency_cm-1": 94, "symmetry": "E1", "area_percent_of_strongest": null, "kinetic_energy_and_motion": "La 48%, In 19%, Mn 19%"}, {"frequency_cm-1": 104, "symmetry": "E2", "area_percent_of_strongest": null, "kinetic_energy_and_motion": "La 50%, Mn 27%, S 19%"}, {"frequency_cm-1": 122, "symmetry": "A", "area_percent_of_strongest": null, "kinetic_energy_and_motion": "In 47%, La 34%, S 17%"}, {"frequency_cm-1": 123, "symmetry": "E2", "area_percent_of_strongest": null, "kinetic_energy_and_motion": "Mn 48%, La 35%"}, {"frequency_cm-1": 131, "symmetry": "E1", "area_percent_of_strongest": null, "kinetic_energy_and_motion": "S 45%, La 36%, Mn 18%"}, {"frequency_cm-1": 137, "symmetry": "A", "area_percent_of_strongest": null, "kinetic_energy_and_motion": "S 60%, Mn 31%; stretches Mn–S"}, {"frequency_cm-1": 153, "symmetry": "E1", "area_percent_of_strongest": null, "kinetic_energy_and_motion": "S 84%"}, {"frequency_cm-1": 162, "symmetry": "A", "area_percent_of_strongest": null, "kinetic_energy_and_motion": "La 54%, S 44%"}, {"frequency_cm-1": 175, "symmetry": "E2", "area_percent_of_strongest": null, "kinetic_energy_and_motion": "S 86%"}, {"frequency_cm-1": 175, "symmetry": "A", "area_percent_of_strongest": null, "kinetic_energy_and_motion": "S 54%, La 39%"}, {"frequency_cm-1": 181, "symmetry": "E1", "area_percent_of_strongest": null, "kinetic_energy_and_motion": "S 75%, Mn 17%"}, {"frequency_cm-1": 186, "symmetry": "E2", "area_percent_of_strongest": null, "kinetic_energy_and_motion": "S 84%"}, {"frequency_cm-1": 203, "symmetry": "E2", "area_percent_of_strongest": null, "kinetic_energy_and_motion": "S 97%"}, {"frequency_cm-1": 206, "symmetry": "E1", "area_percent_of_strongest": null, "kinetic_energy_and_motion": "S 81%"}, {"frequency_cm-1": 207, "symmetry": "A", "area_percent_of_strongest": null, "kinetic_energy_and_motion": "S 87%"}, {"frequency_cm-1": 211, "symmetry": "A", "area_percent_of_strongest": null, "kinetic_energy_and_motion": "S 90%"}, {"frequency_cm-1": 218, "symmetry": "E2", "area_percent_of_strongest": null, "kinetic_energy_and_motion": "S 92%"}, {"frequency_cm-1": 219, "symmetry": "E1", "area_percent_of_strongest": null, "kinetic_energy_and_motion": "S 90%"}, {"frequency_cm-1": 231, "symmetry": "E2", "area_percent_of_strongest": null, "kinetic_energy_and_motion": "S 91%"}, {"frequency_cm-1": 238, "symmetry": "E1", "area_percent_of_strongest": null, "kinetic_energy_and_motion": "S 89%"}, {"frequency_cm-1": 262, "symmetry": "A", "area_percent_of_strongest": null, "kinetic_energy_and_motion": "S 96%; stretches Mn–S"}, {"frequency_cm-1": 265, "symmetry": "E2", "area_percent_of_strongest": null, "kinetic_energy_and_motion": "S 99%"}, {"frequency_cm-1": 278, "symmetry": "E1", "area_percent_of_strongest": null, "kinetic_energy_and_motion": "S 90%"}, {"frequency_cm-1": 311, "symmetry": "E1", "area_percent_of_strongest": null, "kinetic_energy_and_motion": "S 86%; stretches In–S"}, {"frequency_cm-1": 317, "symmetry": "E2", "area_percent_of_strongest": null, "kinetic_energy_and_motion": "S 83%, In 16%; stretches In–S"}, {"frequency_cm-1": 320, "symmetry": "A", "area_percent_of_strongest": null, "kinetic_energy_and_motion": "S 98%; stretches In–S"}, {"frequency_cm-1": 357, "symmetry": "A", "area_percent_of_strongest": null, "kinetic_energy_and_motion": "S 86%; stretches In–S"}], "optical_modes_by_where_symmetry_allows_them": {"Raman": "12E2", "Raman and infrared": "11A + 11E1", "neither Raman nor infrared": "12B"}, "mean_electronic_permittivity_in_PBEsol": null}, "ground_state": {"method": "r²SCAN", "program": "dft", "energy_above_hull_meV_per_atom": 0, "magnetic_order": "antiferromagnetic"}, "notes_on_the_results": {"notes": ["Its lines under 50 cm⁻¹ aren't counted among the strongest, in the shares or in the efficiencies. They lie close to the laser's own line, and their areas go nearly as the inverse square of an unsure frequency. As calculated, and in percent of the strongest line above 50 cm⁻¹, the area is 2 at 48 cm⁻¹.", "By the unsettled areas, the line of largest area above 50 cm⁻¹, at 262 cm⁻¹ and of symmetry A, has an efficiency of 2628 × 10⁻⁹ per cm and steradian, and 31% of the area of all the transverse lines above 50 cm⁻¹. Together, they have 8406 × 10⁻⁹ per cm and steradian.", "In the vibration at 262 cm⁻¹, with the largest move of an atom taken as 0.1 Å, the first-order changes of length include +0.07 to +0.09 Å for Mn–S (2.54 to 2.67 Å long, and changing most at 2.54) and −0.05 to +0.02 Å for La–S (2.89 to 3.09 Å long, and changing most at 3.03).", "For the three strongest lines above 50 cm⁻¹ by the unsettled areas, the sites with at least 15% of the kinetic energy are: S3 (94%) in the A line at 262 cm⁻¹; S2 (89%) in the A line at 320 cm⁻¹; S3 (60%) and Mn (31%) in the A line at 137 cm⁻¹. An element's sites are numbered in the structure's order.", "With a least direct gap of only 1.23 eV in PBEsol, the Raman strengths are rough, and in our test a gap of 1.2 eV gave ZnO the wrong strongest line. They grow fast as a gap narrows, so any error in the gap shows in them, and a laser of 2.33 eV that is near the real gap, or above it, gives other strengths, by resonance.", "Polar modes are given at their transverse frequencies, with only the Raman area that is scattered within about 15 cm⁻¹ of those. Their longitudinal and oblique waves scatter at other frequencies, up to 366 cm⁻¹, and are left out of the lines, the total and the shares.", "A separate calculation of its harmonic spectrum, by frozen waves, found no imaginary mode at its own wavevectors.", "The remaining notes are on the crystal's structure and ground state.", "Without a U, the gap in r²SCAN of a compound with moments on an open d shell can be several times too narrow."]}, "run_times": {"this_property": ["r²SCAN finite-difference Γ-point phonons with their ground state (24 atoms, 45 k-points, spin-polarised): 43 min on 16 vCPUs (Intel Xeon).", "PBEsol single point, 2 runs (24 atoms, 36 k-points, spin-polarised): 45 to 58 s each on 4 vCPUs (Intel Xeon).", "PBEsol single point, 2 runs (24 atoms, spin-polarised): 24 s (96 k-points) and 27 s (45 k-points) on 16 vCPUs (Intel Xeon).", "PBEsol DFPT Raman tensors and χ⁽²⁾ with their ground state, 2 runs (24 atoms, spin-polarised): 50 min (36 k-points, 4×4×4 k-mesh for the field's response in a reduced basis) and 81 min (45 k-points, 288-point k-mesh for the field's response in a reduced basis) on 32 vCPUs.", "PBEsol DFPT permittivity and Born charges with their ground state (24 atoms, 45 k-points, further k-points of its own for the field's response, spin-polarised): 3.5 min on 16 vCPUs (Intel Xeon).", "PBEsol single point with band energies, 3 runs (24 atoms, 96 k-points, spin-polarised): from 46 s (bands at 32 k-points) to 73 s (bands at 45 k-points) on 16 vCPUs (Intel Xeon), summing to 3.0 min.", "Together these used 83 vCPU-hours."]}}